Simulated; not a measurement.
{"formula": "Ag2CuZnCl6", "space_group": "P1", "property": "refractive index and optical absorption", "method": {"name": "r²SCAN by independent particles, moved to HSE06's gap, without excitons, local fields, phonons or spin–orbit coupling", "program": "dft", "known_error": "We have no test on magnets, and in our tests on 54 other crystals with direct gaps over 1.2 eV, it missed the refractive index measured below the gap by 3% on average."}, "notes": ["The onsets share the error of HSE06's gap. In our tests on 44 magnetic insulators of 3d metals, HSE06 missed the measured gap, mostly an edge of absorption, by 0.7 eV on average, and was usually too wide.", "Coordinates of k are in the reciprocal axes of the conventional cell.", "The remaining notes are on the crystal's structure and ground state.", "r²SCAN binds monovalent Cu in halides too weakly against divalent Cu and the metal, by 0.3 to 0.5 eV for each Cu atom in our tests against measurement. So it makes the real CuCl, CuBr and CuI unstable, and halides with less Cu too stable.", "r²SCAN can choose the wrong magnetic order, or give one to a crystal that really has none."], "caution": "Some of these results are doubtful; see the notes after them.", "structure": {"cell": {"a": 6.479, "b": 6.61, "c": 7.04, "alpha": 111.03, "beta": 91.58, "gamma": 119.95}, "sites": [["Ag", "1a", 0, 0, 0], ["Ag", "1a", 0.5952, 1.0952, 0.5537], ["Cu", "1a", 0.257, 0.5804, 0.8649], ["Zn", "1a", 0.6963, 0.4762, 0.1535], ["Cl", "1a", 0.0556, 0.4827, 0.1212], ["Cl", "1a", 0.4002, 0.3182, 0.8438], ["Cl", "1a", 0.4406, 0.1804, 0.2607], ["Cl", "1a", 0.569, 0.8374, 0.7622], ["Cl", "1a", 0.8242, 0.8945, 0.3173], ["Cl", "1a", 0.9749, 0.5977, 0.6994]], "relaxed_in": "r²SCAN", "starting_structure": "a calculated one from the Alexandria database"}, "values": {"refractive_index_at_long_wavelengths": 2.08, "electronic_permittivity": 4.32, "refractive_index_at_589_nm": 1.94, "refractive_index_at_589_nm_by_polarisation": {"at 31° from a": 1.53, "at 55° from b": 1.84, "at 40° from c": 2.39}, "birefringence_at_long_wavelengths": 0.264, "birefringence_at_589_nm": 0.862, "abbe_number": null, "onset_of_direct_absorption_at_1_per_μm_eV": 1.69, "onset_above_band_gap_eV": 0.09, "onset_of_direct_absorption_at_10_per_μm_eV": 1.73, "direct_absorption_at_589_nm_per_μm": 12, "efficiency_of_an_ideal_solar_cell_0.5_μm_thick_by_direct_absorption_percent": 27.3}, "ground_state": {"method": "r²SCAN", "program": "dft", "energy_above_hull_meV_per_atom": 48, "magnetic_order": "ferromagnetic", "kind_of_order_is_decided_in_this_method": false}, "notes_on_the_results": {"notes": ["Every transition is moved up by 1.29 eV, which makes the least direct gap 1.69 eV, as in HSE06. The band gap in HSE06 is 1.60 eV, and without phonons nothing is absorbed between the two.", "The transition across r²SCAN's least direct gap, at a point near k = (0, 0.29, −0.1), is weak: its Kane energy 2|p|²/m is 0.05 eV, as a mean over polarisations. No transition at that point up to 3.0 eV higher has a mean Kane energy of 1 eV. But absorption is strong just above that gap, so the transition across the least direct gap doesn't describe the edge.", "The polarisations' onsets lie close together: their spread, from where one reaches 1 per μm to where all do, is 0.01 eV.", "Up to 9 eV, the mean ε₂, smoothed by 0.1 eV, has a peak of 3.9 at 1.9 eV.", "Light of 589 nm lies above the direct gap, so the index there is the real part of a complex one, which we haven't tested and which can change fast with the wavelength. The mean index doesn't rise from 656 nm to 486, where it is 2.49 and 1.83, so it has no Abbe number.", "Sunlight (AM1.5G) offers 25.6 mA/cm² above the band gap of 1.60 eV, of which a film 500 nm thick on a mirror, with no reflection at its front, absorbs 22.8 by direct transitions. With only the radiative loss of a perfect absorber with that gap, a film's efficiency would be 27.3%. That is as uncertain as the absorption near the edge.", "The shift exceeds the gap that it corrects, so the strength of the absorption near the edge is uncertain. Where that absorption is strong, the index is uncertain too, even at long wavelengths. In a magnet one shift for all transitions is crude, and those within an ion's own shell, which colour many such crystals, are missing.", "The remaining notes are on the crystal's structure and ground state.", "The crystal's relaxation moved far from the starting structure.", "The magnetic order is undecided, since the lowest states are too close to rank with confidence.", "Without a U, the gap in r²SCAN of a compound with moments on an open d shell can be several times too narrow."]}, "run_times": {"this_property": ["HSE06 single point with band energies (10 atoms, 48 k-points, bands at 7 k-points, spin-polarised): 75 s on 16 vCPUs (Intel Xeon).", "r²SCAN single point with independent-particle optics (10 atoms, 216 k-points, 100 bands, k·p interpolation between the k-points, spin-polarised): 1.9 min on 16 vCPUs (Intel Xeon).", "r²SCAN single point with independent-particle optics (10 atoms, 216 k-points, 1 k-point for the optics, 13 empty bands, spin-polarised): 93 s on 16 vCPUs (Intel Xeon).", "Together these used 76 vCPU-minutes."]}}